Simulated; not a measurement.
{"fragment": "SiCl2SiCl3", "formula": "Si2Cl5", "covered_by": "N*, 6 in the cell, or 4.8 a nm²", "face": "tetragonal WSi₂(112)", "about": "Part of a network of reactions for the thermal atomic layer deposition of WSi2 on itself. The slab was cut from the crystal at rev-vdW-DF2's lattice (a = 3.226, c = 7.858 Å), and is 8.4 Å thick, with its lowest 57% of atoms held and Si outermost. In rev-vdW-DF2 it had the lowest surface energy of 19 endings of 9 low-index faces that aren't polar, each in its smallest cell, at chemical potentials midway between those of the film's equilibria with its two neighbouring solids. In rev-vdW-DF2's tests of this slab with Cl, CO and an adatom, a finer k-mesh than the energies' moved an energy of adsorption by up to 0.005 eV (0.3%), a wider cell (where the site was the same) by 0.04 eV (2.4%), and more held layers by 0.09 eV (5.5%), where the percentages are of those energies' mean size. Its outer atoms shift off their symmetric places, in patterns that lie within 0.02 eV a cell of one another. The film is taken to be this form of the crystal, though it may grow in another, or be amorphous.", "method": "Plane-wave PAW DFT in our DFT code. rev-vdW-DF2 made the structures and vibrations, from starts that learned potentials proposed, and r²SCAN+rVV10, optB88-vdW and RPBE are single points on those structures. optB88-vdW is close kin to rev-vdW-DF2, so their agreement shows little. RPBE has no dispersion, so it binds large fragments too weakly, to the slab and to each other. A star marks what is adsorbed. Energies are electronic, with no zero-point energy unless they say so. PET-MAD ran with D3 dispersion. The slab is W24Si60, with its lowest 48 atoms held, in a cell of 1.24 nm² by 27.5 Å, with a dipole correction. Its k-mesh is 2×2 shifted for structures and 3×3 for energies, which are extrapolated from a Gaussian smearing of 0.2 eV. Each energy had a search for lower electronic states. rev-vdW-DF2's also tested for a magnet, and the other methods have spin only where it found one. In a bond or a structure the slab's atoms are marked (s) and the layer's (l), and z is from the slab's highest atom under the layer alone. Atoms count as bonded within 1.22 times the sum of their covalent radii plus 0.1 Å, and hollows of different stacking aren't told apart. Wavenumbers are with the slab held still, so by the reduced mass the stretch of a bond to one of its atoms is too low, by up to about half where that atom is much the lighter. The layer is held still too, so the stretch of a heavy atom's bond to one of its light atoms can be several times too low. The layer's copies are spectators, and whatever the equation names is added to them. Every structure has that same count, which stay whole on the slab but are arranged anew, and its energy is taken against the layer alone, as its own search arranged it, which needn't be the lowest way. What is added can squeeze the spectators into the rest of a small cell, which can cost more than on a wide face at this coverage. Only a metal atom that is added, bare or in a complex, may bond to spectators, and not if one of its ligands is their like. Any other bond to one counts as another species, and so as another step. Whether such a layer would form, or last at a process's temperature, isn't tested here.", "the_layer_alone_in_rev-vdW-DF2": {"copies_by_their_bonds": {"N to 2 Si and 1 W": 5, "N to 3 Si": 1}, "it_rebuilds_the_face": "It moves atoms of the slab by up to about 1.1 Å."}, "known_errors": ["Against 9 binding energies of H, O and small molecules on Ru, Rh and Ir, derived from measurements, the mean absolute error was 0.33 eV (29% of the mean size) in rev-vdW-DF2, 0.49 (43%) in r²SCAN+rVV10, 0.33 (29%) in optB88-vdW and 0.29 (25%) in RPBE. In rev-vdW-DF2, all of them were too strong. RPBE's error is mostly that of NH₃ and two alkanes, which it binds too weakly or not at all. In rev-vdW-DF2, 7 differences between them of over 0.2 eV (0.61 on average) were 25% off, and 100% had the right sign. So rev-vdW-DF2 missed our pass mark (0.2 eV and 25%, with differences under 50% off and 85% right in sign). Trends between faces are barely tested. No measured case had a halogen, a precursor or a large ligand, or was on Mo or a compound.", "That check is of clean faces. Among spectators only two values were checked, water's binding among O on Ru and CO's barrier to burning among O on Rh (with 0.44 of a layer, against the measured 0.5), and the mean absolute error was 0.18 eV (20% of the mean size) in rev-vdW-DF2, 0.33 (37%) in r²SCAN+rVV10, 0.18 (21%) in optB88-vdW and 0.27 (30%) in RPBE. These are too few for a pass.", "A lower arrangement may exist. A fragment that is no step's reactant has seldom had such a start.", "Of 161 random states and tops on covered faces, a search twice as long from another seed found one lower by over 0.1 eV for 29 (18%), by 1.12 eV at most, and only a higher one for 25. It found one for 1 of the 2 that had none.", "In 14 random cases with no spin in the narrower cells, VASP's r²SCAN+rVV10 gave the saddles' heights over their two ends within 0.008 eV of this program's on average (1.0% of their mean size), and 0.04 eV at worst."], "search": "The learned potential PET-MAD relaxed 124 starts, and then 64 changes to the lowest. Some were set aside, as it broke up (17 starts); it bonded to a spectator (3 starts). Another learned potential relaxed the lowest again. DFT relaxed 5 of the proposed structures.", "reaction": "5 HCl(g) + 2 SiH4(g) → SiCl2SiCl3* + 6.5 H2(g)", "its_energy_eV": {"covered": {"rev-vdW-DF2": -5.2, "r²SCAN+rVV10": -5.35, "optB88-vdW": -5.5, "RPBE": -3.4, "range": "2.10 eV, 43% of their mean size (0.30 eV without RPBE)", "signs": "agree"}, "clean": {"rev-vdW-DF2": -5.38, "r²SCAN+rVV10": -5.57, "optB88-vdW": -5.63, "RPBE": -3.78}}, "rise_from_the_clean_face_eV": {"rev-vdW-DF2": 0.18, "r²SCAN+rVV10": 0.22, "optB88-vdW": 0.13, "RPBE": 0.39, "range": "0.26 eV, 113% of their mean size (0.09 eV without RPBE)", "signs": "agree"}, "in_rev-vdW-DF2": {"bonded": "Si to 1 Si", "bonded_on_the_clean_face": "Si to 1 Si", "bonds_to_the_slab_Å": {"Si2–Si(s)": [2.36]}, "own_bonds_Å": {"Cl1–Si2": 2.07, "Si2–Cl3": 2.08, "Si2–Si4": 2.36, "Si4–Cl5": 2.08, "Si4–Cl6": 2.05, "Si4–Cl7": 2.06}, "bader_charge_e": -0.23, "bader_charges_e": {"Cl1": -0.72, "Si2": 1.4, "Cl3": -0.73, "Si4": 1.99, "Cl5": -0.73, "Cl6": -0.71, "Cl7": -0.73}, "work_function_eV": {"the_layer_alone": 4.86, "with_it": 5.26}, "wavenumbers_cm-1": "18 25 37 45 50 63 86 93 98 118 140 171 186 203 267 373 483 526 534 551 571", "to_the_nearest_spectators_Å": ["Si2–N(l) 3.17", "Cl3–N(l) 3.48", "Cl3–N(l) 3.61"], "structure_Å": "Cl1 0.00 0.00 3.30; Si2 0.20 -1.72 2.16; Cl3 2.15 -2.40 2.34; Si4 -1.20 -3.30 3.21; Cl5 -3.17 -2.79 2.80; Cl6 -0.95 -3.29 5.25; Cl7 -0.90 -5.22 2.53; Si(s) -0.31 -1.17 -0.09; N(l) -1.82 -0.17 0.26; N(l) 1.65 -5.03 0.12; N(l) 4.93 -1.92 0.08"}, "doubts": ["Some of these results are doubtful; see the notes after them."], "notes_on_the_results": {"doubts": ["SiCl2SiCl3*, with the layer, moves an atom of the slab by about 0.91 Å, so it doesn't simply lie on the face as that was cut.", "In rev-vdW-DF2 1 of 5 starts of SiCl2SiCl3* on the clean face didn't stay as they were. The lowest of those became SiCl3SiCl* + Cl*, 0.44 eV below the given state, which may be short-lived."]}, "run_times": ["a search for a fragment's layers with the learned potential PET-MAD (102 atoms): 2,433 s on 16 vCPUs (AMD EPYC).", "anneals by molecular dynamics, and relaxations with a learned potential, and not DFT (90 atoms): 114 s on one shared H100.", "relaxations with a learned potential, and not DFT, 2 runs (90 to 97 atoms): 1 s each on one shared H100.", "rev-vdW-DF2 relaxation of a slab in our DFT code, 10 runs (90 to 97 atoms): 46 to 403 s each on 16 vCPUs (AMD EPYC, Intel Xeon).", "rev-vdW-DF2 single point on a slab in our DFT code, with a search for lower electronic states, 6 runs (90 to 97 atoms): 42 to 452 s each on 16 vCPUs (AMD EPYC, Intel Xeon).", "a search for a fragment's poses with the learned potential PET-MAD (91 atoms): 451 s on 16 vCPUs (AMD EPYC).", "a search for a fragment's poses among spectators with the learned potential PET-MAD (97 atoms): 449 s on 16 vCPUs (AMD EPYC).", "r²SCAN+rVV10 single point on a slab in our DFT code, with a search for lower electronic states, 3 runs (90 to 97 atoms): 116 to 452 s each on 16 vCPUs (AMD EPYC, Intel Xeon).", "optB88-vdW single point on a slab in our DFT code, with a search for lower electronic states, 3 runs (90 to 97 atoms): 40 to 60 s each on 16 vCPUs (AMD EPYC).", "RPBE single point on a slab in our DFT code, with a search for lower electronic states, 3 runs (90 to 97 atoms): 33 to 41 s each on 16 vCPUs (AMD EPYC).", "rev-vdW-DF2 force constants of an adsorbate by finite differences in our DFT code, 2 runs (97 atoms): 301 to 374 s each on 16 vCPUs (AMD EPYC)."]}